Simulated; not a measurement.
{"formula": "SrMoF7", "space_group": "P2_1", "property": "Bader charges", "method": {"name": "r²SCAN+U (U = 2.7 eV on Mo), with Bader's analysis of the density", "program": "our DFT code", "known_error": "In our tests on over 100 crystals, our DFT code's and VASP's mean charges of an element differed by 0.01 e in the median, and by about 0.3 e at most, in perchlorates, where our DFT code's match a calculation with all the electrons."}, "notes": ["Sites are numbered by element in the order of the structure's list, and are given only where an element's atoms differ by 0.05 e or more.", "A Bader charge is not an oxidation state: in a salt it's usually smaller, and in an alloy it also counts how the atoms share the space.", "Our own script averages the atoms' charges, and gives any maximum of the density on a bond between two like atoms of a non-metal or metalloid to those atoms.", "The remaining notes are on the crystal's structure and ground state.", "The gap in r²SCAN+U may be too narrow, but a U on Mo or W can also open a gap in a crystal that is really a metal.", "r²SCAN+U can choose the wrong magnetic order, or give one to a crystal that really has none.", "A U can give moments to a compound with one d electron that really has none, as it does the metal SrVO₃, and VO₂, whose ions really pair.", "With a U, an order of the d orbitals can distort a crystal far more than it really does."], "caution": "The crystal's structure or ground state is in some doubt; see the notes after the results.", "values": {"mean_charges_e": {"Sr": 1.78, "Mo": 2.99, "F": -0.68}, "charges_of_unlike_sites_e": {"F1": -0.65, "F2": -0.72, "F3": -0.72, "F4": -0.66, "F5": -0.65, "F6": -0.68, "F7": -0.69}, "mean_basin_volumes_Å3": {"Sr": 16.3, "Mo": 8.9, "F": 13.0}}, "structure": {"cell": {"a": 4.887, "b": 7.178, "c": 6.654, "beta": 95}, "sites": [["Sr", "2a", 0.0334, 0, 0.3129], ["Mo", "2a", 0.4624, 0.9955, 0.7795], ["F", "2a", 0.1708, 0.9812, 0.9515], ["F", "2a", 0.1949, 0.8224, 0.6368], ["F", "2a", 0.2004, 0.1807, 0.6486], ["F", "2a", 0.302, 0.2836, 0.198], ["F", "2a", 0.309, 0.7107, 0.2279], ["F", "2a", 0.364, 0.5101, 0.9441], ["F", "2a", 0.4324, 0.4987, 0.4982]], "relaxed_in": "r²SCAN+U (U = 2.7 eV on Mo)", "starting_structure": "a guess, made by putting other elements into another crystal's structure, and relaxing or resizing it with learned potentials"}, "ground_state": {"method": "r²SCAN+U", "program": "our DFT code", "energy_above_hull_meV_per_atom": 0, "magnetic_order": "ferromagnetic", "kind_of_order_is_decided_in_this_method": false}, "notes_on_the_results": {"notes": ["The remaining notes are on the crystal's structure and ground state.", "The crystal's relaxation began in space group P2_1/m with 18 atoms in the primitive cell, and didn't keep that symmetry.", "The magnetic order is undecided, since the lowest states are too close to rank with confidence."]}, "run_times": {"this_property": ["Our DFT code, r²SCAN+U single point with Bader charges (18 atoms, 168 k-points, spin-polarised): 44 s on 16 vCPUs (AMD EPYC)."]}}